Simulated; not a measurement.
{"formula": "La2Ir2O7", "space_group": "Fd-3m", "property": "surface energy and work function", "of": {"face": "(1 1 1)", "terminations": ["3 O, with LaIr3 at 0.48 Å beneath it as cut", "3 O, with O at 0.28 Å beneath it as cut"]}, "method": {"name": "r²SCAN on a slab", "program": "dft"}, "notes": ["The cut breaks 8.4 La–O (2.27 to 2.59 Å) and 6.3 Ir–O (2.03 Å) bonds per nm², for the two new faces together.", "The slab's two sides differ, so its energy and stress are their means, and any pair of numbers is in the order of the terminations.", "The slab is bare and stoichiometric. A learned potential (PET-OMat) chose its cut and starting positions, from which r²SCAN relaxed it, with its middle held.", "The values leave out spin–orbit coupling.", "The remaining notes are on the crystal's structure and ground state.", "Without a U, r²SCAN can turn an insulating oxide or halide with moments into a metal.", "r²SCAN can give a metal moments that are too large, or that the real one lacks, and can choose the wrong order."], "caution": "Some of these results are doubtful; see the notes after them.", "structure": {"origin_choice": 2, "cell": {"a": 10.495}, "sites": [["La", "16c", 0, 0, 0], ["Ir", "16d", 0.5, 0.5, 0.5], ["O", "8a", 0.125, 0.125, 0.125], ["O", "48f", 0.4214, 0.125, 0.125]], "relaxed_in": "r²SCAN", "starting_structure": "a calculated one from the Alexandria database", "slab": {"atoms": 88, "thickness_A": 12.1, "surface_cell": {"a": 7.42, "b": 12.85, "gamma": 90.0}}}, "values": {"mean_surface_energy_J_per_m2": null, "work_function_eV": null}, "ground_state": {"method": "r²SCAN", "program": "dft", "energy_above_hull_meV_per_atom": 22, "magnetic_order": "antiferromagnetic", "kind_of_order_is_decided_in_this_method": false}, "notes_on_the_results": {"notes": ["The slab, or the cell that it's set against, may not have kept the crystal's state of spins and orbitals. So its figures are unreliable, and none is given as a value.", "The remaining notes are on the crystal's structure and ground state.", "The magnetic order is undecided, since the lowest states are too close to rank with confidence.", "The moments vanish in a run with spin–orbit coupling, so the magnetic order that is given may exist only without it."], "on_the_method": {"known_error": "None applies, since it gives no value."}}, "run_times": {"this_property": ["The learned potential PET-OMat, first guess at the structure, which DFT may not use (44 atoms): 24 s on 4 vCPUs (AMD EPYC).", "The learned potential PET-OMat, screening and relaxations of candidate slabs, 4 runs: from 88 s (at most 96 atoms, 1 face) to 6.0 min (at most 157 atoms, 2 faces) on 16 vCPUs (AMD EPYC), summing to 14 min.", "r²SCAN relaxation in a fixed cell, 2 runs (88 atoms, spin-polarised, cell with vacuum): 10 s (15 k-points, 6 steps) and 19 s (20 k-points, 7 steps) on one H100 GPU.", "r²SCAN relaxation in a fixed cell (44 atoms, 25 k-points, spin-polarised, cell with vacuum, 9 steps): 6.7 min on 16 vCPUs (Intel Xeon).", "r²SCAN single point, 4 runs (spin-polarised): from 1.9 min (44 atoms, 432 k-points) to 35 min (88 atoms, 48 k-points, cell with vacuum) on 16 vCPUs, summing to 48 min.", "r²SCAN single point, 2 runs (44 atoms, spin-polarised): 7 s (448 k-points) and 11 s (440 k-points) on one H100 GPU.", "Together these used 18 vCPU-hours and 46 s of an H100.", "These runs were for 3 cuts of its faces together."]}}